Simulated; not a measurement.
{"formula": "NaCeP2O7", "space_group": "Pnma", "property": "band gap and magnetic moments under pressure", "method": {"name": "r²SCAN+U (U = 1 eV on Ce), from cells of slightly less and more volume with the shape and atoms relaxed, at 0 K", "program": "dft", "known_error": "In our tests of r²SCAN on nine mostly stiff crystals without moments, the gap's dE/d ln V was on average 1.0 eV from the measured one and its dE/dP 7 meV per GPa, though a soft crystal's error per GPa can be many times that, and those tests say nothing of a magnet's slopes."}, "notes": ["The remaining notes are on the crystal's structure and ground state.", "In our tests on UO₂, CeO₂ and CeF₃, the gap in r²SCAN+U was about 1 to 3 eV too narrow (against the measured gaps in Chen and Kaltsoyannis, J. Phys. Chem. C 126, 11426, 2022; Lukens et al., Chemical Science, 2023; and Itoh et al., Journal of Luminescence, 2009).", "r²SCAN+U can choose the wrong magnetic order, or give one to a crystal that really has none."], "caution": "Some of these results are doubtful; see the notes after them.", "values": {"gap_slope_with_pressure_meV_per_GPa": -3.7, "gap_slope_with_log_volume_eV": 0.26, "least_direct_gap_slope_with_log_volume_eV": 0.21, "log_moment_slope_with_log_volume": 0.02, "hydrostatic_bulk_modulus_GPa": 71.4}, "structure": {"cell": {"a": 8.594, "b": 5.3, "c": 12.707}, "sites": [["Na", "4c", 0.1183, 0.25, 0.0781], ["Ce", "4c", 0.1845, 0.25, 0.7635], ["P", "4c", 0.0142, 0.25, 0.3184], ["P", "4c", 0.2649, 0.25, 0.4671], ["O", "4c", 0.0824, 0.25, 0.4357], ["O", "4c", 0.2655, 0.25, 0.5859], ["O", "4c", 0.3394, 0.25, 0.1767], ["O", "8d", 0.0704, 0.0077, 0.2652], ["O", "8d", 0.1608, 0.5136, 0.9217]], "relaxed_in": "r²SCAN+U (U = 1 eV on Ce)", "starting_structure": "a calculated one from the Materials Project"}, "ground_state": {"method": "r²SCAN+U", "program": "dft", "energy_above_hull_meV_per_atom": 1, "band_gap_eV": 1.94, "magnetic_order": "ferromagnetic", "kind_of_order_is_decided_in_this_method": false}, "notes_on_the_results": {"notes": ["With 2% less and more volume (steps of 0.02 in ln V), and the shape and atoms relaxed, in the same magnetic order, the pressure changes by +1.49 and −1.37 GPa, which is a bulk modulus of 71.4 GPa. Each 1% of volume changes a by 0.48%, b by 0.21% and c by 0.31%.", "The r²SCAN+U gap changes by −5 meV when squeezed and by +5 meV when stretched, so dE/d ln V is 0.26 eV and dE/dP is −3.7 meV per GPa.", "The least direct gap changes by −4 meV when squeezed and by +4 meV when stretched, so its dE/d ln V is 0.21 eV and its dE/dP is −2.9 meV per GPa.", "The integral of the spin density's size, which is 0.10 μB per atom, changes by −0.04% when squeezed and by +0.03% when stretched, so d ln m/d ln V is 0.02. The net moment doesn't change.", "A small strain leads to a lower energy, so the structure may be unstable, and these results are for it with its symmetry kept.", "A slope of under 1 eV in the volume is within the method's error, so even its sign is unsure.", "The remaining notes are on the crystal's structure and ground state.", "The magnetic order is undecided, since the lowest states are too close to rank with confidence.", "The gap depends on the order: in r²SCAN+U and on the same k-points, another state, with opposed spins and no net moment, has a gap that is 0.07 eV wider."]}, "run_times": {"this_property": ["r²SCAN+U relaxation in a fixed cell, 8 runs (44 atoms, 60 k-points, spin-polarised): from 4.0 min (3 steps) to 20 min (9 steps) on 16 vCPUs (Intel Xeon), summing to 96 min.", "r²SCAN+U single point with band energies, 3 runs (44 atoms, 60 k-points, spin-polarised): from 2.5 min (bands at 29 k-points) to 3.6 min (bands at 28 k-points) on 16 vCPUs (Intel Xeon), summing to 9.4 min.", "Together these used 28 vCPU-hours."]}}